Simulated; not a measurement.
{"formula": "SrGaF6", "space_group": "R-3m", "property": "magnetocrystalline anisotropy and orbital moments", "method": {"name": "r²SCAN with spin–orbit coupling, by second variation with a local stand-in for r²SCAN's exchange–correlation kernel in the spins' response", "program": "dft", "known_error": "On 20 ferromagnetic metals in our tests, given their measured structures and orders, it had the measured easy direction for 15 and the anisotropy constant within a factor of two for 10, but another order can reverse its sign."}, "notes": ["These values belong to the calculated collinear order, which may well not be the real one, and another order would have others.", "The finest k-mesh has 3,456 points, with 67 empty bands and a smearing of 0.1 eV.", "The remaining notes are on the crystal's structure and ground state.", "r²SCAN can give a metal moments that are too large, or that the real one lacks, and can choose the wrong order."], "caution": "The crystal's structure or ground state is in some doubt; see the notes after the results.", "structure": {"cell": {"a": 7.032, "c": 7.082}, "sites": [["Sr", "3a", 0, 0, 0], ["Ga", "3b", 0, 0, 0.5], ["F", "18h", 0.1216, 0.8784, 0.6639]], "relaxed_in": "r²SCAN", "starting_structure": "a calculated one from the Alexandria database"}, "values": {"anisotropy_constant_MJ_per_m3": null}, "ground_state": {"method": "r²SCAN", "program": "dft", "energy_above_hull_meV_per_atom": 108, "magnetic_order": "ferromagnetic", "kind_of_order_is_decided_in_this_method": false}, "notes_on_the_results": {"notes": ["None of the figures below is given as a value, since it is an oxide or a halide that comes out as a metal, which is often false and then spoils the anisotropy.", "Spin–orbit coupling is added to the collinear state by second variation. In r²SCAN the spin moments within atomic spheres are F 0.16 μB. The net spin moment gives μ₀M = 0.12 T.", "The easy axis comes out as c. Spins at right angles to it, along a, cost 0.0076 meV per magnetic atom more, so K = 0.073 MJ/m³, to within about 0.044 from the k-points and their smearing.", "Orbital moments within atomic spheres, in second variation, with the spins along c and then along a, and positive where parallel to the atom's spin: F 0.003 and 0.002 μB.", "The remaining notes are on the crystal's structure and ground state.", "The magnetic order is undecided, since the lowest states are too close to rank with confidence.", "The crystal's carriers and moments are those of holes in its anions' p bands. A functional without exact exchange spreads such holes too far, and so can a hybrid on the same symmetric structure. A real crystal would probably trap them, on single anions or in bonds between two, and not be a magnetic metal."]}, "run_times": {"this_property": ["r²SCAN single point with force-theorem magnetic anisotropy (8 atoms, 432 k-points, spin-polarised): 47 s on 4 vCPUs (AMD EPYC).", "r²SCAN single point with force-theorem magnetic anisotropy (8 atoms, 432 k-points, 3,456-point k-mesh for the non-self-consistent bands, spin-polarised): 42 s on 16 vCPUs (AMD EPYC).", "pymatgen, Ewald sums of magnetic dipoles: 1 s on 4 vCPUs (Intel Xeon).", "Together these used 14 vCPU-minutes."]}}